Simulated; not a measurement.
{"formula": "Sc9ZrAl2", "space_group": "P4/mmm", "property": "Bader charges", "method": {"name": "r²SCAN, with Bader's analysis of the density", "program": "our DFT code", "known_error": "In our tests on over 100 crystals, our DFT code's and VASP's mean charges of an element differed by 0.01 e in the median, and by about 0.3 e at most, in perchlorates, where our DFT code's match a calculation with all the electrons."}, "notes": ["Sites are numbered by element in the order of the structure's list, and are given only where an element's atoms differ by 0.05 e or more.", "A Bader charge is not an oxidation state: in a salt it's usually smaller, and in an alloy it also counts how the atoms share the space.", "Our own script averages the atoms' charges, and gives any maximum of the density on a bond between two like atoms of a non-metal or metalloid to those atoms.", "Electrons between the atoms, as in an electride, count as an atom's unless the density has a maximum there.", "The remaining notes are on the crystal's structure and ground state.", "r²SCAN can give a metal moments that are too large, or that the real one lacks, and can choose the wrong order."], "structure": {"cell": {"a": 4.496, "c": 13.483}, "sites": [["Sc", "1a", 0, 0, 0], ["Sc", "2e", 0, 0.5, 0.5], ["Sc", "2g", 0, 0, 0.3396], ["Sc", "4i", 0, 0.5, 0.1717], ["Zr", "1c", 0.5, 0.5, 0], ["Al", "2h", 0.5, 0.5, 0.3368]], "relaxed_in": "r²SCAN", "starting_structure": "a calculated one from the Alexandria database"}, "values": {"mean_charges_e": {"Sc": 0.81, "Zr": -2.39, "Al": -2.32}, "charges_of_unlike_sites_e": {"Sc1": 0.94, "Sc2": 0.91, "Sc3": 0.48, "Sc4": 0.9}, "mean_basin_volumes_Å3": {"Sc": 17.0, "Zr": 42.8, "Al": 37.2}, "electrons_outside_the_atoms_per_formula_unit": 0.3}, "ground_state": {"method": "r²SCAN", "program": "our DFT code", "energy_above_hull_meV_per_atom": 58, "magnetic_order": "antiferromagnetic"}, "notes_on_the_results": {"notes": ["The density has maxima away from the nuclei, whose 0.30 electrons per formula unit belong to no atom."]}, "run_times": {"this_property": ["Our DFT code, r²SCAN single point with Bader charges (12 atoms, 324 k-points, spin-polarised): 1.8 min on 16 vCPUs (Intel Xeon)."]}}